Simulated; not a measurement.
{"formula": "Ag2Cr3TaS8", "space_group": "P1", "property": "refractive index and optical absorption", "method": {"name": "r²SCAN by independent particles, moved to HSE06's gap, without excitons, local fields, phonons or spin–orbit coupling", "program": "dft", "known_error": "We have no test on magnets, and in our tests on 54 other crystals with direct gaps over 1.2 eV, it missed the refractive index measured below the gap by 3% on average."}, "notes": ["In a magnet one shift for all transitions is crude, and those within an ion's own shell, which colour many such crystals, are missing.", "Spin–orbit coupling, which is left out, narrows the band gap by an estimated 0.06 eV, and may move the onsets by as much.", "HSE06 can open a false gap in a magnetic chalcogenide, pnictide or intermetallic compound of V, Cr, Fe, Co or Ni that is really a metal, or make a real gap far too wide: in one of our tests three times the measured one.", "The onsets share the error of HSE06's gap. In our tests on 44 magnetic insulators of 3d metals, HSE06 missed the measured gap, mostly an edge of absorption, by 0.7 eV on average, and was usually too wide.", "The remaining notes are on the crystal's structure and ground state.", "r²SCAN can choose the wrong magnetic order, or give one to a crystal that really has none."], "caution": "Some of these results are doubtful; see the notes after them.", "values": {"refractive_index_at_long_wavelengths": 2.88, "electronic_permittivity": 8.28, "refractive_index_at_589_nm": 3.51, "refractive_index_at_589_nm_by_polarisation": {"perpendicular to the ab plane": 3.1, "at 12° from b": 3.67, "at 12° from a": 3.73}, "birefringence_at_long_wavelengths": 0.277, "birefringence_at_589_nm": 0.626, "abbe_number": null, "onset_of_direct_absorption_at_1_per_μm_eV": 1.83, "onset_above_band_gap_eV": 0.31, "onset_of_direct_absorption_at_10_per_μm_eV": 2.17, "direct_absorption_at_589_nm_per_μm": 7.3, "efficiency_of_an_ideal_solar_cell_0.5_μm_thick_by_direct_absorption_percent": 22.9}, "structure": {"cell": {"a": 6.041, "b": 6.917, "c": 14.213, "alpha": 81.85, "beta": 86.33, "gamma": 89.64}, "sites": [["Ag", "1a", 0, 0, 0], ["Ag", "1a", 0.0706, 0.5586, 0.9934], ["Ag", "1a", 0.261, 0.8798, 0.479], ["Ag", "1a", 0.7626, 0.6725, 0.4789], ["Cr", "1a", 0.3855, 0.6013, 0.7364], ["Cr", "1a", 0.4749, 0.7097, 0.2203], ["Cr", "1a", 0.8823, 0.861, 0.7361], ["Cr", "1a", 0.8913, 0.3488, 0.7357], ["Cr", "1a", 0.9662, -0.0295, 0.2211], ["Cr", "1a", 0.9756, 0.4557, 0.2231], ["Ta", "1a", 0.4293, 0.1238, 0.7385], ["Ta", "1a", 0.5033, 0.2367, 0.2201], ["S", "1a", 0.0361, 0.5784, 0.8257], ["S", "1a", 0.0472, 0.0767, 0.8298], ["S", "1a", 0.152, 0.7376, 0.1306], ["S", "1a", 0.1601, 0.2438, 0.1226], ["S", "1a", 0.233, 0.8788, 0.6454], ["S", "1a", 0.2328, 0.3808, 0.64], ["S", "1a", 0.2889, 0.4353, 0.3187], ["S", "1a", 0.2916, 0.9348, 0.3105], ["S", "1a", 0.5386, 0.8237, 0.8334], ["S", "1a", 0.5504, 0.331, 0.8404], ["S", "1a", 0.6501, -0.0109, 0.1232], ["S", "1a", 0.6646, 0.4994, 0.117], ["S", "1a", 0.734, 0.6318, 0.6464], ["S", "1a", 0.7434, 0.1374, 0.6313], ["S", "1a", 0.7926, 0.6893, 0.3114], ["S", "1a", 0.7933, 0.1841, 0.3251]], "relaxed_in": "r²SCAN", "starting_structure": "a calculated one from the Alexandria database"}, "ground_state": {"method": "r²SCAN", "program": "dft", "energy_above_hull_meV_per_atom": 8, "magnetic_order": "antiferromagnetic"}, "notes_on_the_results": {"notes": ["Every transition is moved up by 0.49 eV, which makes the least direct gap 1.54 eV, as in HSE06. That is also its band gap, to within 0.02 eV.", "The transition across r²SCAN's least direct gap is forbidden or nearly so: its Kane energy 2|p|²/m is under 0.01 eV. The first transition at that point whose mean Kane energy is 1 eV or more lies 1.48 eV higher.", "Some polarisation reaches 1 per μm at 1.78 eV, and at 1.92 eV all of them do, a spread of 0.14 eV. The first polarisation lies at 37° from a and the last nearly perpendicular to the ab plane, 70° apart.", "Up to 9 eV, the mean ε₂, smoothed by 0.1 eV, has a peak of 9.0 at 3.6 eV.", "Light of 589 nm lies above the direct gap, so the index there is the real part of a complex one, which we haven't tested and which can change fast with the wavelength. The mean index rises by 0.1146 from 656 to 486 nm, for an Abbe number of 22.0, which doesn't count, since the crystal absorbs at or near those wavelengths.", "Sunlight (AM1.5G) offers 28.1 mA/cm² above the band gap of 1.53 eV, of which a film 500 nm thick on a mirror, with no reflection at its front, absorbs 20.4. With only the radiative loss of a perfect absorber with that gap, a film's efficiency would be 22.9%.", "The remaining notes are on the crystal's structure and ground state.", "The crystal's relaxation moved far from the starting structure.", "The crystal lies 8 meV per atom above another structure of this formula, one from the Materials Project in space group Pmna.", "Without a U, the gap in r²SCAN of a compound with moments on an open d shell can be several times too narrow."]}, "run_times": {"this_property": ["HSE06 single point with band energies (56 atoms, 4 k-points, bands at 2 k-points, spin-polarised): 3.0 min on 32 vCPUs (Intel Xeon).", "PBEsol+U single point (56 atoms, 3 k-points, spin-polarised): 45 s on 4 vCPUs (Intel Xeon).", "HSE06 single point (56 atoms, 4 k-points, spin-polarised): 95 s on 32 vCPUs (Intel Xeon).", "r²SCAN single point with independent-particle optics (56 atoms, 32 k-points, 583 bands, k·p interpolation between the k-points, spin-polarised): 16 min on 16 vCPUs (Intel Xeon).", "r²SCAN single point with independent-particle optics (56 atoms, 32 k-points, 1 k-point for the optics, 158 empty bands, spin-polarised): 6.8 min on 16 vCPUs (AMD EPYC).", "Together these used 8.7 vCPU-hours."]}}